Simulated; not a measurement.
{"formula": "CaZn2F6", "space_group": "P-31m", "property": "Seebeck coefficient against doping and temperature", "of": {"carriers": "holes"}, "method": {"name": "Boltzmann equation at a constant relaxation time, on HSE06's bands with spin–orbit coupling, as our own script fitted them to its levels and r²SCAN's", "program": "The DFT code and BoltzTraP2 26.3.1", "known_error": "In our only tests with gaps over 1 eV in r²SCAN, on three oxides and TiCoSb, whose gaps reach 2.2 eV, it fell short of all 14 measured coefficients, typically by a third."}, "notes": ["BoltzTraP2 interpolated the bands from 67 k-points that symmetry leaves distinct, and misses further points near the edges by about 2 meV.", "Each mass is that of one parabolic band with as many holes and the same conductivity or Seebeck coefficient.", "The values without an axis are for grains of all orientations side by side.", "While one sign of carrier conducts, the coefficient depends on how the relaxation time changes with energy, and not on its length. The second set of values has scattering in proportion to the density of states, which in doped crystals missed measurements by more, nearly always falling short, and sometimes had the wrong sign.", "Doping only moves the Fermi level in the static crystal's bands, which is crude at 10²¹ per cm³. Phonon drag and polarons are left out, and whether the crystal can be so doped or so heated isn't calculated.", "The remaining notes are on the crystal's structure and ground state.", "The gap of a halide in r²SCAN is typically 25 to 35% too narrow, by our tests."], "caution": "Some of these results are doubtful; see the notes after them.", "structure": {"cell": {"a": 5.25, "c": 4.883}, "sites": [["Ca", "1a", 0, 0, 0], ["Zn", "2d", "1/3", "2/3", 0.5], ["F", "6k", 0.3516, 0, 0.2746]], "relaxed_in": "r²SCAN", "starting_structure": "a calculated one from the Alexandria database"}, "values": {"net_doping_per_cm3": [1e+18, 1e+19, 1e+20, 1e+21], "seebeck_coefficient_microvolt_per_K": {"300 K": [764, 566, 369, 180], "600 K": [832, 634, 435, 238], "900 K": [866, 668, 469, 271]}, "seebeck_coefficient_with_scattering_by_density_of_states_microvolt_per_K": {"300 K": [699, 501, 304, 117], "600 K": [782, 584, 386, 191], "900 K": [830, 631, 433, 236]}, "seebeck_coefficient_by_axis_microvolt_per_K": {"a": {"300 K": [769, 570, 373, 183], "600 K": [833, 634, 436, 238], "900 K": [865, 666, 468, 269]}, "c": {"300 K": [728, 530, 333, 151], "600 K": [825, 627, 429, 236], "900 K": [880, 682, 483, 288]}}, "conductivity_over_relaxation_time_1e18_per_ohm_m_s": {"300 K": [0.0062, 0.062, 0.62, 5.9], "600 K": [0.0043, 0.043, 0.43, 4.0], "900 K": [0.0031, 0.031, 0.3, 2.9]}, "conductivity_over_relaxation_time_by_axis_1e18_per_ohm_m_s": {"a": {"300 K": [0.0083, 0.083, 0.83, 8.1], "600 K": [0.0058, 0.058, 0.58, 5.5], "900 K": [0.0042, 0.042, 0.42, 4.0]}, "c": {"300 K": [0.002, 0.02, 0.2, 1.6], "600 K": [0.0012, 0.012, 0.11, 1.0], "900 K": [0.00083, 0.0083, 0.083, 0.79]}}, "fermi_level_below_the_valence_band_top_eV": {"300 K": [-0.17, -0.11, -0.05, 0.03], "600 K": [-0.4, -0.28, -0.16, -0.03], "900 K": [-0.65, -0.47, -0.29, -0.1]}, "conductivity_mass_in_electron_masses": {"300 K": [4.5, 4.5, 4.5, 4.8], "600 K": [6.6, 6.6, 6.6, 7.0], "900 K": [9.2, 9.2, 9.3, 9.7]}, "seebeck_mass_in_electron_masses": {"300 K": [8.1, 8.2, 8.1, 8.1], "600 K": [6.9, 6.9, 6.9, 6.6], "900 K": [6.0, 6.0, 5.9, 5.8]}, "highest_power_factor_over_relaxation_time_1e10_W_per_m_K2_s": {"300 K": 19, "600 K": 23, "900 K": 21}, "doping_at_that_power_factor_per_cm3": {"300 K": 1e+21, "600 K": 1e+21, "900 K": 1e+21}, "seebeck_coefficient_at_that_power_factor_microvolt_per_K": {"300 K": 180, "600 K": 238, "900 K": 271}, "gap_of_these_bands_eV": 7.25}, "ground_state": {"method": "r²SCAN", "program": "dft", "energy_above_hull_meV_per_atom": 17, "magnetic_order": "none"}, "notes_on_the_results": {"notes": ["The bands are r²SCAN's, corrected by a fit to HSE06's own levels at 44 k-points. Near the edges the fit misses a point that is left out of it by about 2 meV, on average.", "The bands have a gap of 7.25 eV, against a gap of 5.49 eV in r²SCAN with spin–orbit coupling.", "Within 0.3 eV of their top, the valence bands have maxima at a point near k = (0.67, −0.33, 0.1) (2 valleys), at A (one valley, shared by 2 bands, 0.09 eV lower) and at M (3 valleys, 0.23 eV lower). Here k is in the reciprocal axes of the conventional cell. Valleys with a barrier of under 15 meV between them count as one.", "The highest power factor is sought among the dopings of 10¹⁷ to 10²¹ per cm³ that give the coefficient the carriers' own sign, and leave the Fermi level within 0.5 eV of the gap. At 300, 600 and 900 K it is still rising at one of those limits."]}, "run_times": {"this_property": ["r²SCAN+SOC single point with band energies, 2 runs (9 atoms, 96 k-points): 10 s (bands at 55 k-points) and 14 s (bands at 52 k-points) on 16 vCPUs (Intel Xeon).", "r²SCAN+SOC single point with band energies (9 atoms, 96 k-points, bands at 13 k-points): 21 s on 4 vCPUs (Intel Xeon).", "Gaussian-process model of a hybrid's correction to the bands, 3 runs: 1 s each on 4 vCPUs (AMD EPYC), summing to 3 s.", "HSE06+SOC single point with band energies, 2 runs (9 atoms, 4×4×4 k-mesh, light settings): 1.7 min (bands at 18 k-points) and 1.7 min (bands at 13 k-points) on 16 vCPUs (Intel Xeon).", "BoltzTraP2, band interpolation and Boltzmann transport (9 atoms, 7 bands, 67 irreducible k-points): 5 s on 4 vCPUs (AMD EPYC).", "BoltzTraP2, band interpolation and search for valleys (9 atoms, 7 bands, 67 irreducible k-points): 2 s on 4 vCPUs (AMD EPYC).", "Together these used 62 vCPU-minutes."]}}